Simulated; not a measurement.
{"formula": "CsAgCl2", "space_group": "P4/nmm", "property": "Seebeck coefficient against doping and temperature", "of": {"carriers": "electrons"}, "method": {"name": "Boltzmann equation at a constant relaxation time, on HSE06's bands with spin–orbit coupling, as our own script fitted them to its levels and r²SCAN's", "program": "The DFT code and BoltzTraP2 26.3.1", "known_error": "In our only tests with gaps over 1 eV in r²SCAN, on three oxides and TiCoSb, whose gaps reach 2.2 eV, it fell short of all 14 measured coefficients, typically by a third. Our checks add no k-points between the lines that a note describes, so a value can occasionally be off by several times what they show, above all where many bands cross near an edge, as in a supercell."}, "notes": ["Each mass is that of one parabolic band with as many electrons and the same conductivity or Seebeck coefficient.", "The values without an axis are for grains of all orientations side by side.", "While one sign of carrier conducts, the coefficient depends on how the relaxation time changes with energy, and not on its length. The second set of values has scattering in proportion to the density of states, which in doped crystals missed measurements by more, nearly always falling short, and sometimes had the wrong sign.", "The highest power factor is sought among the dopings of 10¹⁷ to 10²¹ per cm³ that give the coefficient the carriers' own sign, and leave the Fermi level within 0.5 eV of the gap.", "Doping only moves the Fermi level in the static crystal's bands, which is crude at 10²¹ per cm³. Phonon drag and polarons are left out, and whether the crystal can be so doped or so heated isn't calculated.", "The remaining notes are on the crystal's structure and ground state.", "r²SCAN+rVV10 puts Cu's and Ag's filled d levels too high, so such a compound's gap is typically 1 to 2 eV too narrow, and can close."], "caution": "Some of these results are doubtful; see the notes after them.", "structure": {"origin_choice": 2, "cell": {"a": 5.001, "c": 9.742}, "sites": [["Cs", "2c", 0.25, 0.25, 0.2917], ["Ag", "2c", 0.25, 0.25, 0.8976], ["Cl", "2a", 0.75, 0.25, 0], ["Cl", "2c", 0.25, 0.25, 0.6408]], "relaxed_in": "r²SCAN+rVV10", "starting_structure": "a calculated one from the Materials Project"}, "values": {"net_doping_per_cm3": [1e+18, 1e+19, 1e+20, 1e+21], "seebeck_coefficient_microvolt_per_K": {"300 K": [-362, -176, -51, null], "600 K": [-452, -259, -96, null], "900 K": [-506, -310, -134, null]}, "seebeck_coefficient_with_scattering_by_density_of_states_microvolt_per_K": {"300 K": [-316, -136, -29, null], "600 K": [-404, -212, -60, null], "900 K": [-454, -259, -89, null]}, "seebeck_coefficient_by_axis_microvolt_per_K": {"a": {"300 K": [-362, -176, -52, null], "600 K": [-454, -260, -99, null], "900 K": [-509, -314, -139, null]}, "c": {"300 K": [-361, -174, -48, null], "600 K": [-449, -255, -90, null], "900 K": [-498, -302, -122, null]}}, "conductivity_over_relaxation_time_1e18_per_ohm_m_s": {"300 K": [0.077, 0.76, 7.1, null], "600 K": [0.074, 0.74, 6.9, null], "900 K": [0.071, 0.71, 6.7, null]}, "conductivity_over_relaxation_time_by_axis_1e18_per_ohm_m_s": {"a": {"300 K": [0.081, 0.8, 7.5, null], "600 K": [0.078, 0.78, 7.4, null], "900 K": [0.076, 0.76, 7.2, null]}, "c": {"300 K": [0.07, 0.69, 6.1, null], "600 K": [0.066, 0.65, 5.9, null], "900 K": [0.062, 0.61, 5.5, null]}}, "fermi_level_above_the_conduction_band_bottom_eV": {"300 K": [-0.04, 0.03, 0.21, null], "600 K": [-0.14, -0.01, 0.19, null], "900 K": [-0.26, -0.08, 0.17, null]}, "conductivity_mass_in_electron_masses": {"300 K": [0.37, 0.37, 0.4, null], "600 K": [0.38, 0.38, 0.41, null], "900 K": [0.4, 0.4, 0.42, null]}, "seebeck_mass_in_electron_masses": {"300 K": [0.36, 0.36, 0.37, null], "600 K": [0.36, 0.36, 0.37, null], "900 K": [0.37, 0.37, 0.37, null]}, "highest_power_factor_over_relaxation_time_1e10_W_per_m_K2_s": {"300 K": 2.5, "600 K": 6.8, "900 K": 12}, "doping_at_that_power_factor_per_cm3": {"300 K": 2e+19, "600 K": 5e+19, "900 K": 9e+19}, "seebeck_coefficient_at_that_power_factor_microvolt_per_K": {"300 K": -131, "600 K": -138, "900 K": -139}, "gap_of_these_bands_eV": 3.77}, "ground_state": {"method": "r²SCAN+rVV10", "program": "dft", "energy_above_hull_meV_per_atom": 0, "magnetic_order": "none"}, "notes_on_the_results": {"notes": ["The bands are r²SCAN's, corrected by a fit to HSE06's own levels at 49 k-points. Near the edges the fit misses a point that is left out of it by about 1 meV, on average.", "The bands have a gap of 3.77 eV, against a gap of 2.92 eV in r²SCAN with spin–orbit coupling.", "Within 0.3 eV of their bottom, the conduction bands have minima at Γ (one valley).", "The sums count the calculated bands' states within 1.2 eV of the band edges, with BoltzTraP2's limit on the Fermi function's argument (fd._FD_XMAX) set to 60. For the second set, our script finds the mean squared velocity at each energy in bins of 0.005 meV, on up to eight randomly shifted k-meshes.", "BoltzTraP2 interpolated the bands from 355 k-points that symmetry leaves distinct, and misses further points near the edges by about 1 meV. The crystal's lattice planes lie up to 9.7 Å apart, so each k-point near a band edge was put on a line of 12 across the zone, at right angles to those planes. As a check, the sums were repeated with lines of half as many, and with a Fourier series that is smoother from one line to the next, each time with other random shifts. That changes the given tables of Seebeck coefficients and conductivities by 1% or less, with a coefficient's size taken as at least 86 μV/K and at most 500.", "A null Seebeck coefficient at one doping is where the Fermi level would lie over 0.5 eV beyond the gap, which wasn't calculated."]}, "run_times": {"this_property": ["r²SCAN single point, 2 runs (8 atoms): 7 s (75 k-points) and 9 s (192 k-points) on 4 vCPUs (AMD EPYC).", "r²SCAN single point with band energies, 2 runs (8 atoms, 75 k-points): 6 s (bands at 6 k-points) and 11 s (bands at 43 k-points) on 4 vCPUs (AMD EPYC).", "r²SCAN+SOC single point with band energies, 4 runs (8 atoms, 75 k-points): from 6 s (bands at 30 k-points) to 35 s (bands at 112 k-points) on 16 vCPUs, summing to 64 s.", "r²SCAN+SOC single point with band energies (8 atoms, 75 k-points, bands at 6 k-points): 28 s on 4 vCPUs (Intel Xeon).", "Gaussian-process model of a hybrid's correction to the bands, 3 runs: 1 s each on 4 vCPUs (Intel Xeon), summing to 3 s.", "HSE06+SOC single point with band energies, 2 runs (8 atoms, 18 k-points, light settings): 59 s (bands at 19 k-points) and 65 s (bands at 24 k-points) on 16 vCPUs (AMD EPYC).", "r²SCAN+SOC single point with band energies, 2 runs (8 atoms, 75 k-points, bands at 89 k-points): 18 to 20 s each on 16 vCPUs (Intel Xeon).", "BoltzTraP2, band interpolation and Boltzmann transport, 3 runs (8 atoms, 8 bands): from 9 s (355 irreducible k-points) to 13 s (242 irreducible k-points) on 4 vCPUs (AMD EPYC), summing to 31 s.", "BoltzTraP2, band interpolation and search for valleys (8 atoms, 8 bands, 183 irreducible k-points): 3 s on 4 vCPUs (AMD EPYC).", "Together these used 67 vCPU-minutes."]}}